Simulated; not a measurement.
{"formula": "PaP2O6F2", "space_group": "P-3m1", "property": "relaxed structure and formation energy", "method": {"name": "r²SCAN+rVV10", "program": "dft", "known_error": "On compounds of Pa to Cm in our tests, with or without rVV10, it missed over 50 measured formation enthalpies by 0.07 to 0.08 eV per atom and 147 volumes by 2.2% on average. Its competing phases and elements may have used any of our builds. Put on one zero, their energies agreed within 0.13 meV per atom in nine of ten, but about one magnetic run in fifty ended in another state."}, "notes": ["The values with spin–orbit coupling rest on a further run, with no atom moved and the spins started along c. All the others leave it out. With Pa to Cm we haven't tested the coupling's effect on the formation energy against measurement, and it can differ much between functionals and between programs.", "The hull is built from a list of measured and predicted phases of these elements, in the same method. Most of those were relaxed by a learned potential and then loosely by DFT, which in a few left the potential's cell as it was.", "In our tests the cohesive energies of Th to Cm missed by up to 1 eV per atom.", "Our list of phases has no other structure of this formula, so none was compared.", "Few compounds of Pa have been made, so a missing competing phase is likelier than usual.", "A partly filled 5f shell has several states in r²SCAN, and a calculation can end in one that is up to 0.1 eV per atom above the lowest, with another gap and another ranking of the magnetic orders.", "The moments on protactinium are the spins alone, without the orbital moment, which opposes the spin and is usually as large or larger. The real moments on protactinium, and their order, may be quite different, or they may vanish.", "Protactinium has no stable isotope, so this crystal is radioactive.", "With spin–orbit coupling a gap in r²SCAN+rVV10 is usually too narrow, so it needn't be nearer the real one than the gap without.", "r²SCAN+rVV10 can choose the wrong magnetic order, or give one to a crystal that really has none."], "caution": "Some of these results are doubtful; see the notes after them.", "values": {"formation_energy_eV_per_atom": -2.986, "energy_above_hull_meV_per_atom": 12, "cohesive_energy_eV_per_atom": 5.97, "band_gap_eV": 1.39, "gap_is_direct": false, "least_direct_gap_eV": 1.41, "density_g_per_cm3": 4.67, "volume_Å3_per_atom": 13.8, "magnetic_order": "ferromagnetic", "kind_of_order_is_decided_in_this_method": false, "net_moment_μB_per_formula_unit": 1.0, "formation_energy_with_spin_orbit_eV_per_atom": -2.986, "band_gap_with_spin_orbit_eV": 1.18, "dimensions_of_bonding": 2, "is_polar": false, "nearest_neighbours_Å": {"P–O": 1.51, "P–F": 1.56, "Pa–O": 2.26}, "neighbours": {"Pa": "6 O at 2.26 Å [PaO₆ octahedron, angles 87 to 93°]", "P": "3 O at 1.51 Å and 1 F at 1.56 Å", "O": "1 P at 1.51 Å and 1 Pa at 2.26 Å", "F": "1 P at 1.56 Å"}, "lowest_mixture_of_other_formulas": [{"formula": "PaP4O12", "space_group": "P-1", "share_of_atoms": 0.708, "formation_energy_eV_per_atom": -2.645, "structure_is_by_analogy": true}, {"formula": "Pa2F9", "space_group": "I-43m", "share_of_atoms": 0.208, "formation_energy_eV_per_atom": -4.149, "structure_is_by_analogy": true}, {"formula": "Pa(PO4)F", "space_group": "Pnma", "share_of_atoms": 0.08, "formation_energy_eV_per_atom": -3.266, "structure_is_by_analogy": true}, {"formula": "P", "share_of_atoms": 0.004}], "energy_above_that_mixture_meV_per_atom": 12}, "structure": {"cell": {"a": 5.823, "c": 5.169}, "sites": [["Pa", "1a", 0, 0, 0], ["P", "2d", "1/3", "2/3", 0.3136], ["O", "6i", 0.1886, 0.8114, 0.2369], ["F", "2d", "1/3", "2/3", 0.6146]], "relaxed_in": "r²SCAN+rVV10", "before_relaxation": {"source": "a calculated one, made by putting other elements into a structure from the Materials Project or the Crystallography Open Database and relaxing it with the learned potential PET-OMat", "space_group": "P-3m1", "cell": {"a": 5.803, "c": 6.456}, "sites": [["Pa", "1a", 0, 0, 0], ["P", "2d", "1/3", "2/3", 0.2596], ["O", "6i", 0.1872, 0.8128, 0.196], ["F", "2d", "1/3", "2/3", 0.503]]}}, "notes_on_the_results": {"notes": ["DFT reaches this structure both by itself and after a learned potential has taken the relaxation's first steps. No distortion of lower symmetry was looked for, except any that an order of spins or orbitals brings, so the crystal may be unstable against one.", "Another state ties with parallel spins, which are shown by convention.", "The lowest orders that were compared lie within 1 meV per magnetic atom of each other, so in this method the crystal would order only below about 10 K, if at all, unless other pairs of spins couple more strongly.", "The crystal's relaxation moved far from the starting structure.", "Through its 6 O, Pa shares corners with 6 P. Through its 3 O and 1 F, P shares corners with 3 Pa.", "The strongest bonds, judged by their lengths, form layers, and the shortest contact between those is O–F at 3.02 Å.", "The formation energy is relative to tetragonal Pa, black P (measured enthalpies usually start from red P or else from white P, which lies higher), O₂ molecules and F₂ molecules.", "The magnetic order is undecided, since the lowest states are too close to rank with confidence.", "The gap depends on the order: in r²SCAN+rVV10 and on the same k-points, another state, with opposed spins and no net moment, has a gap that is 0.09 eV wider.", "The band gap is indirect, from K to L. Both edges of the gap belong to the majority spin. The least direct gap within one spin lies at M. r²SCAN puts the filled 5f levels of protactinium too high and the empty ones too low, so the real gap may be much wider than r²SCAN's, as it was by 1.5 to 2 eV in our tests of three dioxides."]}, "run_times": {"relaxation_and_ground_state": ["r²SCAN+rVV10 single point, 10 runs: from 7 s (11 atoms, 48 k-points, light settings) to 14 s (11 atoms, 144 k-points, spin-polarised, light settings) on 4 vCPUs, summing to 1.7 min.", "r²SCAN+rVV10 single point, 3 runs (22 atoms, spin-polarised, light settings): from 7 s (75 k-points) to 11 s (72 k-points) on 16 vCPUs (AMD EPYC), summing to 27 s.", "r²SCAN+rVV10 relaxation, 7 runs (spin-polarised): from 8 s (11 atoms, 80 k-points, 2 steps) to 31 s (22 atoms, 192 k-points, 2 steps) on 16 vCPUs (AMD EPYC), summing to 1.9 min.", "r²SCAN+rVV10 relaxation, 2 runs (11 atoms, spin-polarised): 13 s (48 k-points, 2 steps) and 22 s (36 k-points, 10 steps) on 4 vCPUs.", "r²SCAN+rVV10 single point with band energies, 2 runs (11 atoms, 384 k-points, spin-polarised): 10 s (bands at 17 k-points) and 12 s (bands at 52 k-points) on 16 vCPUs (AMD EPYC).", "r²SCAN+rVV10 single point with band energies (11 atoms, 48 k-points, bands at 14 k-points, spin-polarised): 13 s on 4 vCPUs (AMD EPYC).", "r²SCAN+rVV10+SOC single point with band energies, 2 runs (11 atoms, 48 k-points): 10 s (with a search for the band edges over many further k-points) and 11 s (bands at 14 k-points) on 16 vCPUs (AMD EPYC).", "Together these used 59 vCPU-minutes."]}}